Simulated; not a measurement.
{"formula": "K2Mg2SeS2", "space_group": "C2/m", "property": "spin–orbit splittings at the band edges", "method": {"name": "r²SCAN with spin–orbit coupling", "program": "dft", "known_error": "In our tests on 11 semiconductors with no atom heavier than tellurium, r²SCAN's split-off energies were typically 5% under the measured ones (in Carrier and Wei, arXiv:cond-mat/0403409), while its gaps are usually too narrow, and its spin splittings have had only one test against measurement (Sakano et al., arXiv:1205.3005)."}, "notes": ["The bands, and so the gap, were made self-consistent with spin–orbit coupling, with no atom moved.", "The crystal has an inversion, which with time reversal keeps every level twofold, so no band's spins are split.", "Coordinates of k are in the reciprocal axes of the conventional cell.", "The remaining notes are on the crystal's structure and ground state.", "The gap in r²SCAN+rVV10 is typically 20 to 30% too narrow, by our tests."], "structure": {"cell": {"a": 13.903, "b": 4.053, "c": 8.061, "beta": 124.34}, "sites": [["K", "4i", 0.4417, 0, 0.2377], ["Mg", "4i", 0.1973, 0, 0.317], ["Se", "2a", 0, 0, 0], ["S", "4i", 0.1826, 0, 0.6131]], "relaxed_in": "r²SCAN+rVV10", "starting_structure": "a calculated one from the Alexandria database"}, "values": {"r²SCAN_gap_without_the_coupling_eV": 2.34, "r²SCAN_gap_with_the_coupling_eV": 2.33, "valence_top_at": "zone-boundary point k = (0, 0, 0.5)", "conduction_bottom_at": "Γ", "valence_spin_splitting_meV": 0, "valence_spin_splitting_coefficient_α_eV_Å": 0, "conduction_spin_splitting_meV": 0, "conduction_spin_splitting_coefficient_α_eV_Å": 0}, "ground_state": {"method": "r²SCAN+rVV10", "program": "dft", "energy_above_hull_meV_per_atom": 42, "magnetic_order": "none"}, "notes_on_the_results": {"notes": ["Without the coupling, neither edge is a threefold level that lies clear of the other bands, so no split-off energy is given."]}, "run_times": {"this_property": ["r²SCAN single point, 2 runs (7 atoms): 10 s (48 k-points) and 18 s (225 k-points) on 4 vCPUs (Intel Xeon).", "r²SCAN single point with band energies, 2 runs (7 atoms, 48 k-points): 11 s (bands at 20 k-points) and 24 s (bands at 103 k-points) on 4 vCPUs (Intel Xeon).", "r²SCAN+SOC single point with band energies (7 atoms, 48 k-points, with a search for the band edges over many further k-points): 8 s on 16 vCPUs (Intel Xeon).", "Together these used 6.3 vCPU-minutes."]}}